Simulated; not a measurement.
{"series": "Crystals of M(C5Me5)(C6H9O) (C5Me5 is Cc1c(C)c(C)[c-](C)c1C; C6H9O is C=C(C)C=C(C)[O-])", "what_changes": "the metal M, or the crystal's form", "about": "These values are gathered from the members' own records, and the series may have further members that aren't given here. A pair of members is compared in the methods that have both. The methods disagree on it if two put it in opposite orders, each by more than any stated margin, and it's otherwise too close to tell if one is within that margin. Signs are counted likewise. A percentage is null where the mean size is within the margin. Agreement between methods doesn't show that they're right.", "quantities": [{"quantity": "the static energy of sublimation, in kJ/mol", "methods_and_checks": ["Plane-wave PAW DFT in VASP 6.6.1, at 520 eV, without spin–orbit coupling. rev-vdW-DF2 relaxed the crystal, with its cell and in its starting symmetry unless a mode at Γ proved clearly unstable, and the free molecule. r²SCAN-D4, r²SCAN+rVV10 and, in all but the dearest crystals, PBE0-D4 are single points on those structures. The compound is taken to stay this crystal and to evaporate whole: melting, other crystal forms, the loss of a ligand and decomposition weren't calculated, so a value doesn't show that it can be sublimed. In a check against measurements, rev-vdW-DF2 met our marks for enthalpies and temperatures, but missed our mark for changes between like compounds. They're mostly halides, carbonyls, cyclopentadienyls and β-diketonates, with no amide or alkoxide. Some vibrations, single points and gases' shapes were redone after its first scores. On 69 measured crystals the enthalpy's mean error was 13% in rev-vdW-DF2, 13% in r²SCAN-D4, 19% in r²SCAN+rVV10 and 11% in PBE0-D4, with biases of +8%, +3%, +17% and +3%. Part of that is the measurements', as two of one compound differ by 13% on average, in the 39 that have several. In rev-vdW-DF2 the change between 92 like pairs was off by 14 kJ/mol (81% of its mean size), with the right sign in 40 of the 53 changes of 10 kJ/mol or more. On 29, the kelvins at which a measured pressure is reached were off by 8%, 12%, 8% and 12%, in that order of methods, and the pressures by a mean 1.0, 1.6, 1.0 and 1.7 powers of ten. For the 16 metal-organics, hypothetical packings included, log10 of the calculated pressure over the measured one averaged +1.2, +1.9, +0.1 and +2.4, and 9 M(acac)3's entropies of sublimation were 12 to 20% too high, which r²SCAN+rVV10's high enthalpies offset. Hypothetical packings were off by 24% in 25 enthalpies and 15% in 6 temperatures, in rev-vdW-DF2. The worst temperature, ZrBr4's, was off by -44%."], "members": [{"member": "Ru(C5Me5)(C6H9O) in P2_12_12_1, COD 4060789", "rev-vdW-DF2": 115.0, "r²SCAN-D4": 103.4, "r²SCAN+rVV10": 120.7, "PBE0-D4": 98.2}, {"member": "Os(C5Me5)(C6H9O) in P2_12_12_1, hypothetical, packed as its analogue in COD 4060789", "rev-vdW-DF2": 115.4, "r²SCAN-D4": 104.1, "r²SCAN+rVV10": 120.9, "PBE0-D4": 100.0}], "agreement": {"margin": 2.0, "all methods": {"on_each_member's_sign": {"agree": 2, "disagree": 0}, "on_each_pair's_order": {"agree": 0, "disagree": 0, "too_close_to_tell": 1}}, "r²SCAN-D4 against rev-vdW-DF2": {"on_each_member's_sign": {"agree": 2, "disagree": 0}, "on_each_pair's_order": {"agree": 0, "disagree": 0, "too_close_to_tell": 1}, "mean_difference": -11.5, "mean_absolute_difference_as_percent_of_the_mean_size": 9.9, "mean_absolute_difference_in_changes_between_members_as_percent_of_their_mean_size": null}, "r²SCAN+rVV10 against rev-vdW-DF2": {"on_each_member's_sign": {"agree": 2, "disagree": 0}, "on_each_pair's_order": {"agree": 0, "disagree": 0, "too_close_to_tell": 1}, "mean_difference": 5.6, "mean_absolute_difference_as_percent_of_the_mean_size": 4.9, "mean_absolute_difference_in_changes_between_members_as_percent_of_their_mean_size": null}, "PBE0-D4 against rev-vdW-DF2": {"on_each_member's_sign": {"agree": 2, "disagree": 0}, "on_each_pair's_order": {"agree": 0, "disagree": 0, "too_close_to_tell": 1}, "mean_difference": -16.1, "mean_absolute_difference_as_percent_of_the_mean_size": 14.0, "mean_absolute_difference_in_changes_between_members_as_percent_of_their_mean_size": null}}}]}